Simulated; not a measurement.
{"formula": "InZrS2", "space_group": "P-3m1", "property": "optical response and colour of a metal", "method": {"name": "r²SCAN", "program": "dft", "known_error": "In our tests on 21 metals, its reflectance near 633 nm missed the measured one by 4 percentage points in the median, but by 19 to 28 in copper, TiN and AuAl₂, and in an earlier test by 38 in VN."}, "notes": ["The spectrum is that of independent particles, without local fields or spin–orbit coupling. The free electrons' damping isn't calculated, but taken as 0.1 eV. The transitions between bands are smeared by 0.1 eV, and their lifetimes, which would smooth peaks and dips, are left out.", "A reflectance is a flat surface's at normal incidence, and the colour is that of its mirror reflection in daylight. They and ε are means over polarisations. The film is free-standing and has that mean ε, and the sunlight is AM1.5G. The sphere is far smaller than the wavelength, and a value for a range is a mean over photon energy. The dip is the lowest clear local minimum from 390 to 750 nm, and its place is only rough.", "The lowest plasmon is taken as the first energy at which ε₁ rises through zero with an ε₂ under 2, or under 5 if that zero is sharp. The strongest peak of energy loss can lie far higher."], "structure": {"cell": {"a": 3.604, "c": 8.301}, "sites": [["In", "1a", 0, 0, 0], ["Zr", "1b", 0, 0, 0.5], ["S", "2d", "1/3", "2/3", 0.3162]], "relaxed_in": "r²SCAN", "starting_structure": "a calculated one from the Alexandria database"}, "values": {"unscreened_plasma_energy_of_free_electrons_eV": 3.98, "least_unscreened_plasma_energy_over_polarisations_eV": 2.56, "polarisation_of_plasmon_and_onset": "across c", "lowest_plasmon_eV": 1.94, "interband_onset_eV": null, "width_of_clear_window_above_plasmon_eV": 0.0, "reflectance_percent": {"450 nm": 41, "550 nm": 25, "633 nm": 20, "650 nm": 28}, "permittivity_at_633_nm": {"ε1": 2.7, "ε2": 2.3}, "dip_in_reflectance": {"wavelength_nm": 610, "reflectance_percent": 16}, "interband_ε2": {"0.5 eV": 19, "0.75 eV": 16, "1 eV": 11, "1.25 eV": 8.4, "1.5 eV": 9.4, "2 eV": 2.0, "3 eV": 9.3, "5 eV": 7.9}, "colour_CIELAB": {"L*": 57, "a*": -4, "b*": -21, "C*": 22}, "sunlight_absorbed_by_an_opaque_piece_percent": 57, "daylight_through_a_10_nm_film_percent": 64, "width_of_hyperbolic_range_eV": 0.0, "absorption_of_a_small_sphere_in_water_um2_per_um3": {"400 to 700 nm": 15, "700 to 1350 nm": 13}, "mean_interband_ε2_from_800_to_2500_nm": 12}, "ground_state": {"method": "r²SCAN", "program": "dft", "energy_above_hull_meV_per_atom": 37, "magnetic_order": "none"}, "notes_on_the_results": {"notes": ["The free electrons' plasma energy is 3.98 eV (4.5 across c and 2.6 along c). The plasmon is given for light polarised across c, where the crystal conducts best. With the transitions between bands, the lowest plasmon lies at 1.94 eV, where that polarisation's ε₁ rises through zero and ε₂, with the free electrons' part, is 2.5. With such a loss a zero counts only if its width is under a fifth of its energy, and this one's width is 0.23 eV, which depends on the assumed damping. By axis, the lowest plasmons are: 1.94 eV across c and none under 8 eV (a zero at 1.22 eV is too damped) along c.", "Up to 8 eV, the mean ε₂ of the transitions between bands has local peaks of 19 at 0.6 eV, 13 at 2.7 eV and 13 at 5.8 eV. For light polarised across c, the ε₂ of the transitions between bands is already over 1 at 0.3 eV, the lowest energy that is looked at, so no onset is given. It is over 1 at the plasmon, so no clear window, in which it would stay under 1, opens there.", "At 633 nm, depending on the polarisation, it reflects 19% across c and 22% along c, a contrast of 4 points by the unrounded values.", "Between 0.5 and 5 eV, a small sphere of it in water absorbs with its most prominent peak at 1.83 eV, where its cross-section for each volume is 36 μm² per μm³ and ε is −2.6 + 3.5i for the polarisation that absorbs most. The sphere's plasmon needs ε₁ near −3.5 and a small ε₂.", "From 1.22 eV to 1.94 eV, ε₁ is negative for one polarisation and positive for another, and that is the widest of several such stretches. But to count as hyperbolic it has to be larger in size than ε₂ in both, and no such range is 0.05 eV wide. Within that stretch it comes nearest at 1.72 eV, where ε is −5.3 + 5.6i across c and 4.8 + 2.2i along c."]}, "run_times": {"this_property": ["r²SCAN single point with independent-particle optics (4 atoms, 864 k-points, 52 bands, k·p interpolation between the k-points): 16 s on 4 vCPUs (AMD EPYC)."]}}